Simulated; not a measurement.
{"formula": "BaLaNiNbO6", "space_group": "P1", "property": "relaxed structure and formation energy", "method": {"name": "r²SCAN+U (U = 2.4 eV on Ni)", "program": "dft", "known_error": "On oxides and halides with a U in our tests, it missed measured formation enthalpies by 0.03 eV per atom and volumes by 1% on average. Its competing phases and elements may have used one too. Put on one zero, their energies agreed within 0.13 meV per atom in nine of ten, but about one magnetic run in fifty ended in another state."}, "notes": ["A learned potential took the relaxation's first steps, and DFT finished it. No distortion of lower symmetry was looked for, except any that an order of spins or orbitals brings, so the crystal may be unstable against one.", "The hull is built from a list of measured and predicted phases of these elements, in the same method. Most of those were relaxed by a learned potential and then loosely by DFT, which in a few left the potential's cell as it was.", "The energies of the metals with a U, and of O₂, F₂ and Cl₂, each have a shift that is fitted to measured formation enthalpies.", "A label such as O1 counts that element's sites, in the structure's order.", "Our list of phases has no other structure of this formula, so none was compared.", "Its gap is called direct or indirect in the zone of the magnetic cell, which is twice as large as the crystal's primitive cell and folds its bands.", "In our tests on oxides of divalent Mn or Ni, the gap in r²SCAN with a U was mostly too narrow, by up to 1.8 eV.", "r²SCAN+U can choose the wrong magnetic order, or give one to a crystal that really has none."], "structure": {"cell": {"a": 5.667, "b": 5.668, "c": 5.694, "alpha": 119.7, "beta": 119.65, "gamma": 90.23}, "sites": [["Ba", "1a", 0, 0, 0], ["La", "1a", 0.4906, 0.5101, 0.9978], ["Ni", "1a", 0.7501, 0.2487, 0.4991], ["Nb", "1a", 0.2512, 0.7495, 0.4993], ["O", "1a", 0.0402, 0.5143, 0.0107], ["O", "1a", 0.066, 0.0486, 0.5304], ["O", "1a", 0.4665, 0.4753, 0.5333], ["O", "1a", 0.4795, 0.9612, 0.9874], ["O", "1a", 0.5354, 0.9542, 0.503], ["O", "1a", 0.9249, 0.5177, 0.4293]], "relaxed_in": "r²SCAN+U (U = 2.4 eV on Ni)", "before_relaxation": {"source": "a calculated one from the Alexandria database", "space_group": "P1", "cell": {"a": 5.733, "b": 5.736, "c": 5.753, "alpha": 119.63, "beta": 119.67, "gamma": 90.32}, "sites": [["Ba", "1a", 0, 0, 0], ["La", "1a", 0.4864, 0.514, 0.9972], ["Ni", "1a", 0.7491, 0.248, 0.4982], ["Nb", "1a", 0.2509, 0.7488, 0.4983], ["O", "1a", 0.0462, 0.5142, 0.0076], ["O", "1a", 0.0717, 0.0528, 0.534], ["O", "1a", 0.4651, 0.4721, 0.5371], ["O", "1a", 0.4776, 0.9542, 0.9884], ["O", "1a", 0.5393, 0.9502, 0.5027], ["O", "1a", 0.9151, 0.515, 0.4169]]}}, "values": {"formation_energy_eV_per_atom": -3.007, "energy_above_hull_meV_per_atom": 30, "band_gap_eV": 3.65, "gap_is_direct": false, "least_direct_gap_eV": 3.73, "density_g_per_cm3": 6.67, "volume_Å3_per_atom": 13.03, "magnetic_order": "antiferromagnetic", "kind_of_order_is_decided_in_this_method": true, "net_moment_μB_per_formula_unit": 0.0, "dimensions_of_bonding": 3, "is_polar": true, "nearest_neighbours_Å": {"Nb–O": 1.97, "Ni–O": 2.08, "La–O": 2.45, "Ba–O": 2.63}, "neighbours": {"Ba": "12 O at 2.63 to 3.10 Å [distorted BaO₁₂ cuboctahedron]", "La": "12 O (6 at 2.45 to 2.60 and 6 at 3.08 to 3.26 Å) [distorted LaO₁₂ cuboctahedron]", "Ni": "6 O at 2.08 to 2.11 Å [NiO₆ octahedron, angles 83 to 95°]", "Nb": "6 O at 1.97 to 2.01 Å [NbO₆ octahedron, angles 83 to 96°]", "O1 and O4": "1 Nb at 1.99 Å, 1 Ni at 2.09 Å (Nb–O–Ni 169°), 2 La (1 at 2.59 and 1 at 3.08 Å) and 2 Ba at 2.76 to 2.92 Å", "O2, O3 and O6": "1 Nb at 1.98 to 2.01 Å, 1 Ni at 2.09 to 2.11 Å (Nb–O–Ni 153 to 160°), 1 La at 2.45 to 2.54 Å and 2 Ba at 2.71 to 3.03 Å", "O5": "1 Nb at 1.97 Å, 1 Ni at 2.08 Å (Nb–O–Ni 162°), 2 La at 2.60 and 3.14 Å and 2 Ba at 2.63 and 3.10 Å"}, "shortest_distances_of_other_pairs_Å": {"La–Nb": 3.43, "La–Ni": 3.43, "Ba–Ni": 3.48, "Ba–Nb": 3.48, "Ba–La": 3.94, "Ni–Nb": 3.99}, "lowest_mixture_of_other_formulas": [{"formula": "Ba3NiNb2O9", "space_group": "P-3m1", "share_of_atoms": 0.5, "formation_energy_eV_per_atom": -3.052, "structure_is_from": "the Materials Project"}, {"formula": "La3NbO7", "space_group": "Pnma", "share_of_atoms": 0.367, "formation_energy_eV_per_atom": -3.672, "structure_is_from": "the Materials Project"}, {"formula": "NiO", "space_group": "Fm-3m", "share_of_atoms": 0.133, "formation_energy_eV_per_atom": -1.234, "structure_is_from": "the Materials Project"}], "energy_above_that_mixture_meV_per_atom": 30}, "notes_on_the_results": {"notes": ["Through its 12 O, Ba shares faces with 6 La, 4 Ni and 4 Nb, and corners with 12 Ba. Through its 12 O, La shares faces with 6 Ba, 4 Ni and 4 Nb, and corners with 12 La. Through its 6 O, Ni shares faces with 4 Ba and 4 La, and corners with 6 Nb. Through its 6 O, Nb shares faces with 4 Ba and 4 La, and corners with 6 Ni.", "The formation energy is relative to bcc Ba, double hcp La, Ni's fitted energy, bcc Nb and O₂'s fitted energy.", "Occupations of the d shells' natural orbitals, out of 1 for each spin, with U = 2.4 eV on Ni: Ni, majority 1.00 × 3, 0.99 × 2 and minority 0.99 × 3, 0.14 × 2."]}, "run_times": {"relaxation_and_ground_state": ["The learned potential PET-OMat, first guess at the structure, which DFT may not use (10 atoms): 7 s on 4 vCPUs (AMD EPYC).", "r²SCAN+U single point, 3 runs (10 atoms, 4×4×4 k-mesh): from 10 s (light settings) to 27 s (spin-polarised) on 4 vCPUs (AMD EPYC), summing to 59 s.", "r²SCAN+U single point, 10 runs (spin-polarised): from 10 s (20 atoms, 32 k-points, light settings) to 63 s (20 atoms, 180 k-points) on 16 vCPUs (AMD EPYC), summing to 3.5 min.", "r²SCAN+U relaxation (10 atoms, 4×4×4 k-mesh, spin-polarised, 6 steps): 21 s on 16 vCPUs (AMD EPYC).", "r²SCAN+U single point with band energies, 3 runs (20 atoms, 180 k-points, spin-polarised): from 66 s (bands at 30 k-points) to 1.8 min (bands at 155 k-points) on 16 vCPUs (AMD EPYC), summing to 4.3 min.", "Together these used 2.2 vCPU-hours."]}}